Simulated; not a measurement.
{"fragment": "O", "formula": "O", "covered_by": "(EtCp)*, 3 in the cell, or 1.9 a nm²", "abbreviations": {"EtCp": "ethylcyclopentadienyl, C7H9"}, "face": "Ir(111)", "about": "Part of a network of reactions for the thermal atomic layer deposition of Ir on itself. The slab was cut from the crystal at rev-vdW-DF2's lattice (a = 3.859 Å), and is 11.1 Å thick, with its lowest 67% of atoms held. In rev-vdW-DF2's tests of this slab with Cl, CO and an adatom, a finer k-mesh than the energies' moved an energy of adsorption by up to 0.02 eV (1.0%), a wider cell (where the site was the same) by 0.05 eV (2.3%), and more held layers by 0.06 eV (2.9%), where the percentages are of those energies' mean size.", "method": "Plane-wave PAW DFT in our DFT code. rev-vdW-DF2 made the structures and vibrations, from starts that learned potentials proposed, and r²SCAN+rVV10, optB88-vdW and RPBE are single points on those structures. optB88-vdW is close kin to rev-vdW-DF2, so their agreement shows little. RPBE has no dispersion, so it binds large fragments too weakly, to the slab and to each other. A star marks what is adsorbed. Energies are electronic, with no zero-point energy unless they say so. PET-MAD ran with D3 dispersion. The slab is Ir150, with its lowest 100 atoms held, in a cell of 1.61 nm² by 30 Å, with a dipole correction. Its k-mesh is 2×2 shifted for structures and 3×3 shifted for energies, which are extrapolated from a Gaussian smearing of 0.2 eV. Each energy had a search for lower electronic states. rev-vdW-DF2's also tested for a magnet, and the other methods have spin only where it found one. In a bond or a structure the slab's atoms are marked (s) and the layer's (l), and z is from the slab's highest atom under the layer alone. Atoms count as bonded within 1.22 times the sum of their covalent radii plus 0.1 Å, and hollows of different stacking aren't told apart. Wavenumbers are with the slab held still, so by the reduced mass the stretch of a bond to one of its atoms is too low, by up to about half where that atom is much the lighter. The layer is held still too, so the stretch of a heavy atom's bond to one of its light atoms can be several times too low. The layer's copies are spectators, and whatever the equation names is added to them. Every structure has that same count, which stay whole on the slab but are arranged anew, and its energy is taken against the layer alone, as its own search arranged it, which needn't be the lowest way. What is added can squeeze the spectators into the rest of a small cell, which can cost more than on a wide face at this coverage. Only a metal atom that is added, bare or in a complex, may bond to spectators, and not if one of its ligands is their like. Any other bond to one counts as another species, and so as another step. Whether such a layer would form, or last at a process's temperature, isn't tested here.", "the_layer_alone_in_rev-vdW-DF2": {"copies_by_their_bonds": {"C to 1 Ir (×5)": 3}}, "known_errors": ["Against 9 binding energies of H, O and small molecules on Ru, Rh and Ir, derived from measurements, the mean absolute error was 0.33 eV (29% of the mean size) in rev-vdW-DF2, 0.49 (43%) in r²SCAN+rVV10, 0.33 (29%) in optB88-vdW and 0.29 (25%) in RPBE. In rev-vdW-DF2, all of them were too strong. RPBE's error is mostly that of NH₃ and two alkanes, which it binds too weakly or not at all. In rev-vdW-DF2, 7 differences between them of over 0.2 eV (0.61 on average) were 25% off, and 100% had the right sign. So rev-vdW-DF2 missed our pass mark (0.2 eV and 25%, with differences under 50% off and 85% right in sign). Trends between faces are barely tested. No measured case had a halogen, a precursor or a large ligand, or was on Mo or a compound.", "That check is of clean faces. Among spectators only two values were checked, water's binding among O on Ru and CO's barrier to burning among O on Rh (with 0.44 of a layer, against the measured 0.5), and the mean absolute error was 0.18 eV (20% of the mean size) in rev-vdW-DF2, 0.33 (37%) in r²SCAN+rVV10, 0.18 (21%) in optB88-vdW and 0.27 (30%) in RPBE. These are too few for a pass.", "A lower arrangement may exist. A fragment that is no step's reactant has seldom had such a start.", "Of 161 random states and tops on covered faces, a search twice as long from another seed found one lower by over 0.1 eV for 29 (18%), by 1.12 eV at most, and only a higher one for 25. It found one for 1 of the 2 that had none.", "In 14 random cases with no spin in the narrower cells, VASP's r²SCAN+rVV10 gave the saddles' heights over their two ends within 0.008 eV of this program's on average (1.0% of their mean size), and 0.04 eV at worst."], "search": "The learned potential PET-MAD relaxed 56 starts, and then 32 changes to the lowest. Another learned potential relaxed the lowest again. DFT relaxed 4 of the proposed structures.", "reaction": "H2O(g) → O* + H2(g)", "its_energy_eV": {"covered": {"rev-vdW-DF2": 0.42, "r²SCAN+rVV10": 0.39, "optB88-vdW": 0.36, "RPBE": 0.96, "range": "0.60 eV, 113% of their mean size (0.06 eV without RPBE)", "signs": "agree"}, "clean": {"rev-vdW-DF2": 0.44, "r²SCAN+rVV10": 0.42, "optB88-vdW": 0.4, "RPBE": 0.85}}, "rise_from_the_clean_face_eV": {"rev-vdW-DF2": -0.03, "r²SCAN+rVV10": -0.04, "optB88-vdW": -0.03, "RPBE": 0.12, "range": "0.16 eV, of values near zero (0.01 eV without RPBE)", "signs": "differ, but only by RPBE's"}, "in_rev-vdW-DF2": {"bonded": "O to 3 Ir", "bonded_on_the_clean_face": "O to 3 Ir", "bonds_to_the_slab_Å": {"O1–Ir(s)": [2.07, 2.08, 2.11]}, "bader_charge_e": -0.82, "work_function_eV": {"the_layer_alone": 3.85, "with_it": 3.9}, "wavenumbers_cm-1": "312 356 482", "to_the_nearest_spectators_Å": ["O1–H(l) 2.30", "O1–H(l) 2.34", "O1–C(l) 3.46"], "structure_Å": "O1 0.00 0.00 1.13; Ir(s) 0.00 -1.56 -0.24; Ir(s) -1.40 0.78 -0.24; Ir(s) 1.31 0.83 -0.24; H(l) -0.14 1.89 2.43; H(l) -1.73 -0.91 2.40; C(l) 3.36 0.24 1.93"}, "notes": ["Some of the clean face's values are from a cell of another width."], "run_times": ["a search for a fragment's layers with the learned potential PET-MAD (262 atoms): 4,219 s on 16 vCPUs (AMD EPYC).", "anneals by molecular dynamics, and relaxations with a learned potential, and not DFT (198 atoms): 129 s on one shared H100.", "relaxations with a learned potential, and not DFT, 2 runs (198 to 199 atoms): 2 s each on one shared H100.", "rev-vdW-DF2 relaxation of a slab in our DFT code, 9 runs (198 to 199 atoms): 288 to 783 s each on 16 vCPUs (AMD EPYC, Intel Xeon).", "a run of our DFT code that needed more memory, 3 runs (198 to 199 atoms): 354 to 481 s each on 16 vCPUs (AMD EPYC, Intel Xeon).", "rev-vdW-DF2 single point on a slab in our DFT code, with a search for lower electronic states, 3 runs (198 to 199 atoms): 757 to 1,780 s each on 32 vCPUs (AMD EPYC, Intel Xeon).", "a search for a fragment's poses with the learned potential PET-MAD (151 atoms): 61 s on 16 vCPUs (AMD EPYC).", "a search for a fragment's poses among spectators with the learned potential PET-MAD (199 atoms): 543 s on 16 vCPUs (Intel Xeon).", "r²SCAN+rVV10 single point on a slab in our DFT code, with a search for lower electronic states, 2 runs (198 to 199 atoms): 647 to 1,107 s each on 16 vCPUs (AMD EPYC).", "optB88-vdW single point on a slab in our DFT code, with a search for lower electronic states, 2 runs (198 to 199 atoms): 307 to 340 s each on 16 vCPUs (AMD EPYC).", "RPBE single point on a slab in our DFT code, with a search for lower electronic states, 2 runs (198 to 199 atoms): 311 to 367 s each on 16 vCPUs (AMD EPYC, Intel Xeon).", "rev-vdW-DF2 single point on a slab in our DFT code, with a search for lower electronic states (198 atoms): 130 s on 16 vCPUs (AMD EPYC).", "rev-vdW-DF2 force constants of an adsorbate by finite differences in our DFT code (199 atoms): 524 s on 16 vCPUs (Intel Xeon)."]}